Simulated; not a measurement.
{"formula": "Mg3Cu", "space_group": "Pnma", "property": "orbital make-up of the electronic states", "method": {"name": "r²SCAN, with Löwdin's projections of the states", "program": "our DFT code", "known_error": "In our tests on 61 crystals, our DFT code and VASP agreed within 0.05 eV on a centre and 1 point on a share nine times in ten, but another choice of orbitals often changes a share by 10 to 60% of itself, and typically moves a centre by 0.1 eV, or by 0.3 for an early metal's d and 0.7 for a metal's p."}, "notes": ["Our DFT code projects the states on free atoms' orbitals, made orthogonal by Löwdin's method, and our own script averages over energy, so counts and shares are approximate.", "A shell's centre is the mean energy of the middle 80% of its filled states, over all its element's atoms, and its marks are the means around their 10% and 90% points. Its count includes its share of the bonds, so a formally empty shell has one too.", "Energies are from the Fermi level, and states are counted down to −12 eV. A shell may have gaps between its marks, so its centre is a mean and needn't be a level. Weight in a distant band can pull a mark far out, and the centre too.", "Densities of states are of both spins, and are converged to about 5%, except beside narrow peaks and in dips. Those at the Fermi level are averaged over about 0.1 eV, so beside a steep edge they take in its tail."], "caution": "Some of these results are doubtful; see the notes after them.", "values": {"filled_shells": {"Cu 3d": {"electrons_per_atom": 9.9, "centre_eV": -3.3, "lower_mark_eV": -3.6, "upper_mark_eV": -2.9}}, "states_at_the_fermi_level_per_eV_per_atom": 0.34, "mean_states_per_eV_per_atom_in_ranges_from_the_fermi_level": {"−1.5 to 0 eV": 0.37, "−0.3 to 0 eV": 0.36, "0 to 0.3 eV": 0.29, "0 to 1.5 eV": 0.33}, "shares_at_the_fermi_level_percent": {"Cu 3d": 3, "the rest": 97}, "states_at_the_fermi_level_per_eV_per_atom_of_its_element": {"Cu 3d": 0.036}}, "structure": {"cell": {"a": 7.309, "b": 8.123, "c": 5.224}, "sites": [["Mg", "4c", 0.0282, 0.25, 0.1041], ["Mg", "8d", 0.1704, 0.0601, 0.6209], ["Cu", "4c", 0.3732, 0.25, 0.9208]], "relaxed_in": "r²SCAN", "starting_structure": "a calculated one from the Alexandria database"}, "ground_state": {"method": "r²SCAN", "program": "our DFT code", "energy_above_hull_meV_per_atom": 34, "magnetic_order": "none"}, "notes_on_the_results": {"notes": ["Within 1.5 eV of the Fermi level the density of states, per eV and atom and averaged over about 0.1 eV, is highest (0.40) at −0.85 eV. Within 1.5 eV of the Fermi level it is lowest (0.28) at +0.20 eV.", "The rest of the states lies in shells that aren't named, such as most elements' outer s, or in no orbital, as between the atoms. At the Fermi level it is so large that the named shells are a poor description. Most metals' empty p shells aren't projected on, so their neighbours' counts and shares take in part of that weight.", "The remaining notes are on the crystal's structure and ground state.", "Another structure of this formula, one built by analogy with a form of Mg₃Au, in space group P-3c1, lies 6 meV per atom below the crystal."]}, "run_times": {"this_property": ["Our DFT code, r²SCAN single point with density of states (16 atoms, 175 k-points, 936-point k-mesh for the density of states): 33 s on 16 vCPUs (AMD EPYC)."]}}